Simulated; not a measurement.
{"formula": "RbTl(SeO4)2", "space_group": "R-3", "property": "refractive index and optical absorption", "method": {"name": "r²SCAN by independent particles, moved to HSE06's gap, without excitons, local fields, phonons or spin–orbit coupling", "program": "dft", "known_error": "In our tests on 54 crystals with direct gaps over 1.2 eV, it missed the refractive index measured below the gap by 3% on average, while Abbe numbers were about a quarter too high, and absorption near the edge was often only half the measured."}, "notes": ["If p, d or f levels of Tl form a band edge, spin–orbit coupling mixes them, which can brighten a weak or forbidden transition, though not one that parity forbids.", "The onsets share the error of HSE06's gap. In our tests on 150 semiconductors to which it gave 1 to 4 eV, HSE06 missed the measured gap by 0.3 eV on average, and was up to about 1 eV too narrow in ionic ones.", "Coordinates of k are in the reciprocal axes of the conventional cell.", "The remaining notes are on the crystal's structure and ground state.", "The gap in r²SCAN is typically 20 to 30% too narrow, by our tests."], "structure": {"cell": {"a": 5.138, "c": 25.677}, "sites": [["Rb", "3a", 0, 0, 0], ["Tl", "3b", 0, 0, 0.5], ["Se", "6c", 0, 0, 0.2408], ["O", "6c", 0, 0, 0.3038], ["O", "18f", -0.0027, 0.3038, 0.2193]], "relaxed_in": "r²SCAN", "starting_structure": "a calculated one from the Alexandria database"}, "values": {"refractive_index_at_long_wavelengths": 1.77, "electronic_permittivity": 3.14, "refractive_index_at_589_nm": 1.81, "refractive_index_at_589_nm_by_polarisation": {"across c": 1.8, "along c": 1.83}, "birefringence_at_long_wavelengths": 0.019, "birefringence_at_589_nm": 0.024, "abbe_number": 29, "onset_of_direct_absorption_at_1_per_μm_eV": 4.38, "onset_above_band_gap_eV": 0.57, "onset_of_direct_absorption_at_10_per_μm_eV": 4.88, "direct_absorption_at_589_nm_per_μm": 0, "efficiency_of_an_ideal_solar_cell_0.5_μm_thick_by_direct_absorption_percent": 0.0}, "ground_state": {"method": "r²SCAN", "program": "dft", "energy_above_hull_meV_per_atom": 0, "magnetic_order": "none"}, "notes_on_the_results": {"notes": ["Every transition is moved up by 1.16 eV, which makes the least direct gap 3.96 eV, as in HSE06. The band gap in HSE06 is 3.81 eV, and without phonons nothing is absorbed between the two.", "The transition across r²SCAN's least direct gap, at a point near k = (0, 0, 0.29), is forbidden or nearly so: its Kane energy 2|p|²/m is under 0.01 eV. The first transition at that point whose mean Kane energy is 1 eV or more lies 0.82 eV higher.", "Direct absorption that is under 1 per μm, but can still matter in a thick piece, begins at the least direct gap of 3.96 eV.", "The polarisations' onsets lie close together: their spread, from where one reaches 1 per μm to where all do, is 0.04 eV.", "Up to 11 eV, the mean ε₂, smoothed by 0.1 eV, has peaks of 3.4 at 5.4 eV, 2.5 at 7.3 eV, 2.1 at 8.1 eV and 3.6 at 10.2 eV."]}, "run_times": {"this_property": ["HSE06 single point with band energies (12 atoms, 49 k-points, bands at 5 k-points): 13 s on 16 vCPUs (AMD EPYC).", "r²SCAN single point with independent-particle optics (12 atoms, 108 k-points, 92 bands, k·p interpolation between the k-points): 22 s on 4 vCPUs (AMD EPYC).", "r²SCAN single point with independent-particle optics (12 atoms, 108 k-points, 1 k-point for the optics, 21 empty bands): 10 s on 4 vCPUs (AMD EPYC).", "Together these used 5.6 vCPU-minutes."]}}